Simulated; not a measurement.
{"formula": "EuRu4Sb12", "space_group": "Im-3", "property": "relaxed structure and ground state", "method": {"name": "revPBE", "program": "dft", "in_general": "The crystal is relaxed with density functional theory in a plane-wave PAW code, using revPBE, a GGA functional, with spin. DFT starts from a learned potential's guess (PET-MAD or PET-OMat) where that lies near the starting structure, and from the starting structure too where the guess goes far. A few collinear magnetic orders are tried wherever a moment survives, and the relaxation keeps the starting symmetry unless such an order lowers it. All this is at 0 K, for perfectly ordered crystals, without zero-point energy, spin–orbit coupling, a Hubbard U or long-range dispersion forces."}, "notes": ["Eu's 4f electrons are in the valence. Functionals often place such levels poorly, and we haven't tested revPBE on them."], "caution": "Some of these results are doubtful; see the notes after them.", "values": {"volume_Å3_per_atom": 24.78, "density_g_per_cm3": 7.95, "formation_energy_eV_per_atom": -0.283, "band_gap_eV": 0.0, "magnetic_order": "ferromagnetic", "net_spin_moment_μB_per_formula_unit": 6.44, "largest_atomic_spin_moment_μB": 6.82}, "structure": {"cell": {"a": 9.444}, "sites": [["Eu", "2a", 0, 0, 0], ["Ru", "8c", 0.25, 0.25, 0.25], ["Sb", "24g", 0, 0.1585, 0.3414]], "relaxed_in": "revPBE", "starting_structure": "a calculated one from the Materials Project", "before_relaxation": {"space_group": "Im-3", "cell": {"a": 9.341}, "sites": [["Eu", "2a", 0, 0, 0], ["Ru", "8c", 0.25, 0.25, 0.25], ["Sb", "24g", 0, 0.1584, 0.3419]]}}, "notes_on_the_results": {"notes": ["Relaxed EuRu₄Sb₁₂: space group Im-3, 17 atoms in the primitive cell, 24.78 Å³ per atom, 7.95 g/cm³", "Neighbours: Eu has 12 Sb at 3.55 Å [distorted icosahedron]. Ru has 6 Sb at 2.66 Å [octahedron, angles 84 to 96°]. Sb has 2 Ru at 2.66 Å (125° apart), 2 Sb at 2.99 and 3.00 Å and 1 Eu at 3.55 Å.", "Formation energy: −0.283 eV per atom, from bcc Eu (space group Im-3m, antiferromagnetic in revPBE), hcp Ru (space group P6_3/mmc) and rhombohedral Sb (space group R-3m).", "Magnetism: undecided, since the lowest states are too close to rank with confidence. One has opposed spins and no net moment, and the results here are for another, which is ferromagnetic, with a net moment of 6.44 μB per formula unit (μ₀M = 0.178 T). The moments within atomic spheres, whose radii are about 0.4 of each atom's shortest bond and so grow with it, are Eu 6.82, Ru −0.06 μB.", "This is the lowest state found from three collinear starts. On the structure relaxed from parallel spins, rougher runs with fewer k-points give the states these energies in meV per Eu, by the share of Eu–Eu pairs that are opposed: parallel, 0; all at 8.18 Å, +2.4; half at 8.18 Å, +4.8. With the full k-points, and relaxed only where that promised a gain, the best other state lies 2.7 meV per Eu higher.", "Band gap (revPBE): none, so it is a metal. The density of states at the Fermi level, averaged over about 0.1 eV, is 0.67 per eV per atom. Its spin polarisation is 23%, in favour of the majority spin."]}, "run_times": {"this_calculation": ["revPBE single point, 5 runs (17 atoms, spin-polarised): from 13 s (3×3×3 k-mesh) to 43 s (6×6×6 k-mesh) on 4 vCPUs (Intel Xeon), summing to 2.0 min.", "revPBE single point, 3 runs (34 atoms, spin-polarised): from 11 s (54 k-points, light settings) to 29 s (64 k-points, light settings) on 16 vCPUs (AMD EPYC), summing to 61 s.", "revPBE relaxation (17 atoms, 5×5×5 k-mesh, spin-polarised, 5 steps): 14 s on 16 vCPUs (Intel Xeon).", "revPBE single point with band energies (17 atoms, 6×6×6 k-mesh, bands at 35 k-points, spin-polarised): 13 s on 16 vCPUs (Intel Xeon).", "Together these used 31 vCPU-minutes."]}}